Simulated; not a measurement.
{"formula": "Ru2WAl", "space_group": "P4/mmm", "property": "plasma frequency and Fermi velocity", "method": {"name": "r²SCAN", "program": "The DFT code and BoltzTraP2 26.3.1", "known_error": "In our tests on 28 metals, its plasma frequencies missed the measured ones by 13% in the median and were mostly too high, most of all in the magnets Fe and FeSn, at 1.7 and 2.6 times the measured."}, "notes": ["BoltzTraP2 interpolated the bands from 324 irreducible k-points. The sums over the Fermi surface are at 300 K, without spin–orbit coupling. The plasma frequency is Drude's, unscreened. All electrons are taken to have one mean free path λ, which isn't calculated. Correlations that make electrons heavier are left out."], "values": {"plasma_frequency_eV": 5.67, "rms_fermi_velocity_1e5_m_per_s": 5.75, "resistivity_times_mean_free_path_1e-16_ohm_m2": 9.5, "lowest_plasma_frequency_eV": 2.71, "highest_plasma_frequency_eV": 6.68, "resistivity_times_mean_free_path_along_best_axis_1e-16_ohm_m2": 6.8, "resistivity_times_mean_free_path_along_worst_axis_1e-16_ohm_m2": 46.3}, "structure": {"cell": {"a": 2.983, "c": 6.272}, "sites": [["Ru", "2g", 0, 0, 0.2608], ["W", "1c", 0.5, 0.5, 0], ["Al", "1d", 0.5, 0.5, 0.5]], "relaxed_in": "r²SCAN", "starting_structure": "a calculated one from the Alexandria database"}, "ground_state": {"method": "r²SCAN", "program": "dft", "energy_above_hull_meV_per_atom": 45, "magnetic_order": "none"}, "notes_on_the_results": {"notes": ["The plasma frequency is 6.68 eV in the ab plane and 2.71 along c, with a root mean square of 5.67. On their own k-mesh, these sums have 0.52 states per eV and atom at the Fermi level.", "The resistivity times λ is 6.80 × 10⁻¹⁶ Ω m² in the ab plane and 46.3 along c, with a harmonic mean of 9.50."]}, "run_times": {"this_property": ["r²SCAN single point with band energies, 3 runs (4 atoms, 784 k-points): from 7 s (bands at 126 k-points) to 10 s (bands at 320 k-points) on 4 vCPUs (AMD EPYC), summing to 24 s.", "BoltzTraP2, band interpolation and Boltzmann transport, 2 runs (4 atoms): 10 s (5 bands, 126 irreducible k-points) and 11 s (6 bands, 324 irreducible k-points) on 4 vCPUs (Intel Xeon).", "Together these used 3.0 vCPU-minutes."]}}